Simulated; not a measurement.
{"formula": "MgTaSn", "space_group": "P4/nmm", "property": "optical response and colour of a metal", "method": {"name": "r²SCAN", "program": "dft", "known_error": "In our tests on 21 metals, its reflectance near 633 nm missed the measured one by 4 percentage points in the median, but by 19 to 28 in copper, TiN and AuAl₂, and in an earlier test by 38 in VN."}, "notes": ["The spectrum is that of independent particles, without local fields or spin–orbit coupling. The free electrons' damping isn't calculated, but taken as 0.1 eV. The transitions between bands are smeared by 0.1 eV, and their lifetimes, which would smooth peaks and dips, are left out.", "A reflectance is a flat surface's at normal incidence, and the colour is that of its mirror reflection in daylight. They and ε are means over polarisations. The film is free-standing and has that mean ε, and the sunlight is AM1.5G. The sphere is far smaller than the wavelength, and a value for a range is a mean over photon energy.", "The lowest plasmon is taken as the first energy at which ε₁ rises through zero with an ε₂ under 2, or under 5 if that zero is sharp. The strongest peak of energy loss can lie far higher. Over 8 eV ε₁ often grazes zero, so the plasmon can be many eV wide, and another zero could have counted. Its energy hasn't been tested against measurement.", "The remaining notes are on the crystal's structure and ground state.", "r²SCAN puts grey tin, the reference for Sn, about 0.1 eV per atom too far below white tin, the metal (against the real difference in Mehl et al., arXiv:2010.07168). So a metal's formation energy can be about 0.1 eV too high for each Sn atom, as our fit to measured intermetallics also finds, with a wide scatter. That changes its energy above the hull only where elemental Sn is a competing phase."], "values": {"unscreened_plasma_energy_of_free_electrons_eV": 4.02, "least_unscreened_plasma_energy_over_polarisations_eV": 1.93, "polarisation_of_plasmon_and_onset": "across c", "lowest_plasmon_eV": 16.45, "interband_onset_eV": null, "reflectance_percent": {"450 nm": 45, "550 nm": 48, "633 nm": 48, "650 nm": 47}, "permittivity_at_633_nm": {"ε1": 13, "ε2": 19}, "interband_ε2": {"0.5 eV": 20, "0.75 eV": 17, "1 eV": 14, "1.25 eV": 9.7, "1.5 eV": 9.9, "2 eV": 19, "3 eV": 17, "5 eV": 11}, "colour_CIELAB": {"L*": 75, "a*": 0, "b*": 2, "C*": 2}, "sunlight_absorbed_by_an_opaque_piece_percent": 52, "daylight_through_a_10_nm_film_percent": 24, "width_of_hyperbolic_range_eV": 0.11, "absorption_of_a_small_sphere_in_water_um2_per_um3": {"400 to 700 nm": 10, "700 to 1350 nm": 6.2}, "mean_interband_ε2_from_800_to_2500_nm": 14}, "structure": {"origin_choice": 2, "cell": {"a": 4.145, "c": 7.336}, "sites": [["Mg", "2c", 0.25, 0.25, 0.3209], ["Ta", "2a", 0.75, 0.25, 0], ["Sn", "2c", 0.25, 0.25, 0.7174]], "relaxed_in": "r²SCAN", "starting_structure": "a calculated one from the Alexandria database"}, "ground_state": {"method": "r²SCAN", "program": "dft", "energy_above_hull_meV_per_atom": 49, "magnetic_order": "none"}, "notes_on_the_results": {"notes": ["The free electrons' plasma energy is 4.02 eV (4.7 across c and 1.9 along c). The plasmon is given for light polarised across c, where the crystal conducts best. That polarisation's ε₁ first rises through zero at 1.27 eV, but with an ε₂ of 11 that is too damped to count as a plasmon. The lowest zero that is sharp, or has little loss, is the plasmon at 16.45 eV.", "Up to 8 eV, the mean ε₂ of the transitions between bands has a local peak of 19 at 2.1 eV. For light polarised across c, the ε₂ of the transitions between bands is already over 1 at 0.3 eV, the lowest energy that is looked at, so no onset is given. A clear window, in which it stays under 1 just above the plasmon, is looked for only where the plasmon lies under 5 eV.", "Between 0.5 and 5 eV, a small sphere of it in water absorbs with its most prominent peak at 1.24 eV, where its cross-section for each volume is 8.2 μm² per μm³ and ε is −1.0 + 11i for the polarisation that absorbs most. By 5 eV that cross-section has risen further, to 49. The sphere's plasmon needs ε₁ near −3.5 and a small ε₂.", "From 0.58 eV to 0.69 eV the crystal is hyperbolic: ε₁ is negative for one polarisation and positive for another, and in both larger in size than ε₂. The loss matters least at 0.63 eV, where ε is −37 + 32i across c and 12 + 10i along c. Its lower end is set by the positive ε₁, and just beyond it ε is 9.3 + 9.7i along c. Its upper end is set by the negative ε₁, and just beyond it ε is −28 + 28i across c."]}, "run_times": {"this_property": ["r²SCAN single point with independent-particle optics (6 atoms, 486 k-points, 85 bands, k·p interpolation between the k-points): 54 s on 4 vCPUs (AMD EPYC)."]}}